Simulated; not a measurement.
{"formula": "Ag2MgTeS4", "space_group": "Imma", "property": "relaxed structure and formation energy", "method": {"name": "r²SCAN", "program": "dft", "known_error": "On compounds other than oxides and halides in our tests, it missed measured formation enthalpies by 0.06 eV per atom and volumes by 1.6% on average. Its competing phases and elements may have used any of our builds. Put on one zero, their energies agreed within 0.13 meV per atom in nine of ten, but about one magnetic run in fifty ended in another state."}, "notes": ["A learned potential took the relaxation's first steps, and DFT finished it. No distortion of lower symmetry was looked for, except any that an order of spins or orbitals brings, so the crystal may be unstable against one.", "The values with spin–orbit coupling rest on a further run, with no atom moved. All the others leave it out.", "The hull is built from a list of measured and predicted phases of these elements, in the same method. Most of those were relaxed by a learned potential and then loosely by DFT, which in a few left the potential's cell as it was.", "In our tests the cohesive energies of 22 transition metals missed by 0.4 eV per atom on average, and a compound carries its elements' errors in proportion.", "The states at the Fermi level are averaged over about 0.1 eV.", "A label such as Ag1 counts that element's sites, in the structure's order.", "Our list of phases has no other structure of this formula, so none was compared.", "r²SCAN puts Cu's and Ag's filled d levels too high, so such a compound's gap is typically 0.6 to 1.1 eV too narrow, and can close."], "values": {"formation_energy_eV_per_atom": -0.41, "energy_above_hull_meV_per_atom": 76, "cohesive_energy_eV_per_atom": 3.1, "band_gap_eV": 0.0, "states_at_fermi_level_per_eV_per_atom": 0.06, "unenhanced_sommerfeld_coefficient_mJ_per_K2_per_mol_of_atoms": 0.13, "density_g_per_cm3": 5.21, "volume_Å3_per_atom": 19.77, "magnetic_order": "none", "formation_energy_with_spin_orbit_eV_per_atom": -0.404, "band_gap_with_spin_orbit_eV": 0.0, "states_at_fermi_level_with_spin_orbit_per_eV_per_atom": 0.06, "dimensions_of_bonding": 3, "is_polar": false, "nearest_neighbours_Å": {"Mg–S": 2.62, "Te–S": 2.67, "Ag–S": 2.71}, "neighbours": {"Ag1": "6 S (4 at 2.71 and 2 at 2.72 Å) [AgS₆ octahedron, angles 87 to 93°]", "Ag2": "6 S (2 at 2.77 and 4 at 2.79 Å) [AgS₆ octahedron, angles 86 to 94°]", "Mg": "6 S (2 at 2.62 and 4 at 2.63 Å) [MgS₆ octahedron]", "Te": "6 S (2 at 2.67 and 4 at 2.71 Å) [TeS₆ octahedron, angles 87 to 93°]", "S1": "2 Mg at 2.63 Å, 1 Te at 2.67 Å and 3 Ag (1 at 2.72 and 2 at 2.79 Å)", "S2": "1 Mg at 2.62 Å, 2 Te at 2.71 Å and 3 Ag (2 at 2.71 and 1 at 2.77 Å)"}, "shortest_distances_of_other_pairs_Å": {"Ag–Ag": 3.8, "Mg–Mg": 3.8, "Ag–Mg": 3.82}, "lowest_mixture_of_other_formulas": [{"formula": "Ag2TeS3", "space_group": "Cc", "share_of_atoms": 0.75, "formation_energy_eV_per_atom": -0.09, "structure_is_from": "the Materials Project"}, {"formula": "MgS", "space_group": "Fm-3m", "share_of_atoms": 0.25, "formation_energy_eV_per_atom": -1.677, "structure_is_from": "the Materials Project"}], "energy_above_that_mixture_meV_per_atom": 76}, "structure": {"cell": {"a": 7.596, "b": 7.722, "c": 10.786}, "sites": [["Ag", "4a", 0, 0, 0], ["Ag", "4c", 0.25, 0.25, 0.25], ["Mg", "4d", 0.25, 0.25, 0.75], ["Te", "4b", 0, 0, 0.5], ["S", "8h", 0, 0.0152, 0.7476], ["S", "8i", 0.2498, 0.25, 0.5068]], "relaxed_in": "r²SCAN", "before_relaxation": {"source": "a calculated one from the Alexandria database", "space_group": "Imma", "cell": {"a": 7.641, "b": 7.732, "c": 10.861}, "sites": [["Ag", "4a", 0, 0, 0], ["Ag", "4c", 0.25, 0.25, 0.25], ["Mg", "4d", 0.25, 0.25, 0.75], ["Te", "4b", 0, 0, 0.5], ["S", "8h", 0, 0.0149, 0.7472], ["S", "8i", 0.2498, 0.25, 0.5069]]}}, "notes_on_the_results": {"notes": ["Through its 6 S, Ag1 shares edges with 6 Ag, 4 Mg and 2 Te, and corners with 6 Te. Through its 6 S, Ag2 shares edges with 6 Ag, 2 Mg and 4 Te, and corners with 6 Mg. Through its 6 S, Mg shares edges with 6 Ag, 2 Mg and 4 Te, and corners with 6 Ag. Through its 6 S, Te shares edges with 6 Ag, 4 Mg and 2 Te, and corners with 6 Ag.", "The formation energy is relative to fcc Ag, hcp Mg, trigonal Te and orthorhombic S₈.", "No lower state came from starting with parallel spins.", "It has no gap, as the valence and conduction bands overlap, by at least 0.50 eV.", "With spin–orbit coupling it has no gap, as the valence and conduction bands overlap by at least 0.52 eV. Without it there is none, as they overlap by at least 0.50 eV. The two overlaps come from different k-points, so a change in them needn't all be the coupling's."]}, "run_times": {"relaxation_and_ground_state": ["The learned potential PET-MAD, first guess at the structure, which DFT may not use (16 atoms): 11 s on 4 vCPUs (AMD EPYC).", "r²SCAN single point, 2 runs (16 atoms): 15 s (3×3×3 k-mesh, spin-polarised) and 16 s (5×5×5 k-mesh, light settings) on 4 vCPUs (AMD EPYC).", "r²SCAN single point, 3 runs (16 atoms): from 5 s (5×5×5 k-mesh, spin-polarised, light settings) to 11 s (300 k-points) on 16 vCPUs (AMD EPYC), summing to 23 s.", "r²SCAN relaxation, 2 runs (16 atoms, 4 steps): 8 s (4×4×4 k-mesh) and 12 s (5×5×5 k-mesh) on 16 vCPUs (AMD EPYC).", "r²SCAN single point with band energies, 2 runs (16 atoms, 144 k-points): 20 s (bands at 153 k-points) and 28 s (bands at 434 k-points) on 16 vCPUs.", "r²SCAN single point with band energies (16 atoms, 144 k-points, bands at 9 k-points): 19 s on 4 vCPUs (AMD EPYC).", "r²SCAN single point with density of states (16 atoms, 4×4×4 k-mesh, 8×8×8 k-mesh for the density of states): 14 s on 16 vCPUs (AMD EPYC).", "r²SCAN+SOC single point with density of states (16 atoms, 4×4×4 k-mesh, 8×8×8 k-mesh for the density of states): 44 s on 16 vCPUs (AMD EPYC).", "r²SCAN+SOC single point with band energies (16 atoms, 4×4×4 k-mesh, bands at 10 k-points): 21 s on 16 vCPUs (AMD EPYC).", "Together these used 49 vCPU-minutes."]}}